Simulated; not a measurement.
{"material": "amorphous SiO₂/largely crystalline HfO₂ with an oxide layer of 50% Ga and 50% Sn, at 3.6×10¹⁴ cations/cm²", "family": "thinner and thicker dipole layers between amorphous silica and largely crystalline hafnia", "design": {"dopant": "Sn", "codopant": "Ga", "share": 50, "cations": 4}, "added_cations_1e14_per_cm2": {"Ga": 1.81, "Sn": 1.81}, "method": "Learned potentials made this structure. NEP89 quenched the two films, and PET-MAD relaxed them, and then, with every mass set to 25 u, melted the middle of the stack at 5000 K, held it at 3200 K for 4.5 ps, cooled it to 1400 K in 9 ps and then to 100 K, and relaxed it. r²SCAN at 500 eV (PAW, Γ point, dipole correction) then relaxed it for up to 12 steps, towards 0.12 eV/Å. Atoms tagged 0 stayed where the potentials put them, and those tagged 2 moved as one body. The undoped stacks' and crystalline oxides' values were calculated beforehand in the DFT code, with the same PAW files. A threshold shift is the vacuum step of a blank, which is the same stack with a layer of HfO₂, less this stack's. The blank's layer has as many cations as this one. What HSE06 adds to the blank is taken from a blank with eight. No cell was tested for whether bonds still join the silica to the hafnia.", "check_against_measurements": "At this dose the method failed its check. With La, Al and Y, mean shifts from the blank were 0.165 V off, where predicting no shift gives 0.166, though the three came out in the measured order. From the stack with no layer, which wasn't the check's zero, they were 0.05 V off. The measured values were interpolated or scaled from other doses, and the other elements and quantities are unchecked at this one. No measured shift was compared for Ga. No measured shift was compared for Sn.", "limits": "There is no silicon channel, gate metal or fixed charge, and the layer was put at the interface by hand. The potentials have no explicit long-range electrostatics. PET-MAD's energies favour large dipoles more than r²SCAN's do, so it probably exaggerates differences between layers. The slab's free faces can set its gap. The melt's height is fixed by an assumed volume for each oxide, which the added thickness mostly repeats.", "note": "This is one small glass. Its step scatters from glass to glass by 0.6 to 1.2 V, depending on the layer, so only the mean of many is a prediction. A state's shares are as the DFT code divides it among the atoms, and another division would give other shares.", "zero_of_the_shifts": "The blank only adds HfO₂ to HfO₂, which should shift nothing, yet its vacuum step lies 0.21 ± 0.05 V from that of the stack with no layer, for an unknown cause. So the zero of these shifts is unsure by about that much, and those from the blank were mostly more negative than the measured ones.", "threshold_shift_of_all_cells_V": {"mean": 0.028, "standard_error": 0.079, "cells": 119, "mean_from_the_stack_with_no_layer": 0.277}, "r2SCAN": {"vacuum_step_hafnia_less_silica_eV": -1.859, "slab_gap_eV": 3.791, "highest_filled_state_shares": {"O": 0.95, "Si": 0.0, "Hf": 0.01, "Ga": 0.02, "Sn": 0.02}, "lowest_empty_state_shares": {"O": 0.54, "Si": 0.02, "Hf": 0.14, "Ga": 0.06, "Sn": 0.24}, "threshold_shift_V": 0.67, "largest_force_left_eV_per_angstrom": 0.049, "dopants": {"Ga": {"effective_coordination_number": 3.86, "oxygen_bond_angstrom": 1.861, "share_of_its_oxygens_on_Si": 0.14, "share_of_its_oxygens_on_Hf": 0.57}, "Sn": {"effective_coordination_number": 4.44, "oxygen_bond_angstrom": 2.006, "share_of_its_oxygens_on_Si": 0.22, "share_of_its_oxygens_on_Hf": 0.67}}, "Si_O_Si_bridges": 45, "oxygens_on_one_Si": 6, "O_O_bonds": 0}, "structure_from_the_learned_potentials": {"cell_angstrom": [10.5, 10.5, 28.0], "elements": "O O Si O O O O O O O Si O O O Si Si O O Si Si O O Si Si O O Si O Si Si O Si Si Si Si Si O Si Si O Si O Si O O O O O Si O O O O O O Si O O O O O O O Si O O Si O O O O O O Hf Hf Hf O O O Hf O O O O O Hf O O O Hf Hf Hf O O O Hf O O O O O Hf O O O O O O O Hf O O O O Hf O Hf O O Hf Hf O O O Hf O O O O O Hf O Hf Hf Hf Hf O Hf O O O Hf O Hf O Ga Sn Ga Sn O O O O O O", "tags": "10100010110100101111011010000011100011111111101011110000100000100001011122112221211122111112122221211212212122121111121221112222222111121112222111111111111", "positions_angstrom": [[8.508, 8.782, 10.172], [10.096, 2.97, 6.248], [1.216, 9.713, 11.387], [10.276, 7.886, 8.371], [8.275, 9.634, 7.727], [0.673, 5.413, 7.489], [8.247, 4.297, 10.673], [6.567, 9.819, 5.582], [1.141, 6.229, 9.928], [0.897, 0.658, 12.076], [7.968, 6.648, 6.596], [6.578, 5.972, 13.387], [10.433, 0.871, 7.792], [6.603, 4.826, 8.589], [6.548, 7.023, 12.178], [10.237, 1.318, 6.237], [3.255, 1.219, 15.004], [9.096, 2.012, 12.871], [8.132, 1.251, 11.766], [2.183, 5.5, 10.972], [8.426, 7.992, 5.741], [3.914, 2.082, 11.349], [5.362, 2.564, 11.978], [3.906, 7.888, 8.147], [3.416, 6.531, 11.191], [9.047, 0.356, 5.613], [1.273, 0.52, 8.623], [5.052, 3.951, 6.767], [8.095, 9.594, 6.114], [8.754, 8.41, 8.679], [5.718, 3.896, 11.093], [3.886, 8.069, 11.189], [3.215, 2.639, 9.97], [2.573, 0.771, 6.083], [4.541, 2.48, 7.218], [5.128, 10.182, 6.248], [2.683, 9.079, 11.72], [0.189, 2.07, 12.491], [8.922, 8.829, 11.716], [8.013, 7.742, 12.455], [6.761, 4.808, 10.228], [5.268, 8.083, 12.094], [2.152, 2.424, 14.978], [2.748, 4.165, 10.218], [1.597, 5.198, 12.436], [2.347, 10.496, 7.519], [6.559, 1.496, 11.703], [4.578, 6.407, 7.998], [9.364, 3.224, 10.188], [0.157, 3.13, 11.221], [6.569, 6.334, 10.712], [8.732, 1.713, 10.308], [7.896, 7.128, 8.166], [5.435, 1.147, 6.93], [3.135, 2.264, 6.422], [9.962, 4.317, 7.21], [8.41, 10.248, 12.206], [4.354, 2.448, 8.824], [2.32, 7.533, 7.908], [6.473, 6.124, 6.239], [8.878, 5.3, 6.486], [1.109, 0.936, 5.402], [4.151, 8.492, 9.636], [0.96, 6.769, 8.383], [9.624, 3.639, 8.657], [4.681, 8.892, 7.133], [5.628, 5.337, 7.39], [1.929, 1.787, 9.427], [3.78, 10.468, 5.324], [0.034, 8.69, 11.892], [0.991, 2.457, 13.861], [1.031, 9.913, 9.778], [5.644, 5.742, 20.666], [6.899, 2.24, 22.247], [5.484, 1.379, 15.195], [5.761, 2.213, 18.492], [8.367, 5.745, 20.852], [5.644, 2.241, 20.665], [5.607, 0.492, 22.622], [3.078, 7.35, 16.728], [5.605, 7.497, 22.621], [6.859, 4.042, 18.375], [9.531, 2.225, 17.05], [7.77, 7.425, 15.424], [0.352, 3.993, 22.614], [9.483, 7.493, 21.14], [1.706, 3.932, 18.741], [7.276, 9.334, 17.027], [1.764, 7.392, 18.469], [3.12, 0.626, 17.195], [8.389, 0.5, 17.489], [6.901, 9.239, 22.247], [6.257, 10.239, 14.48], [3.119, 2.244, 20.861], [5.647, 9.238, 20.664], [9.481, 3.993, 21.139], [0.353, 0.492, 22.614], [6.941, 0.518, 18.87], [8.369, 9.242, 20.853], [6.948, 1.846, 16.672], [2.335, 9.302, 16.996], [4.231, 7.496, 21.152], [9.824, 9.35, 17.118], [8.048, 7.491, 22.67], [2.793, 3.993, 22.674], [7.022, 7.228, 18.434], [5.605, 3.995, 22.622], [9.675, 3.954, 18.966], [8.046, 3.993, 22.666], [1.644, 9.242, 22.247], [4.389, 2.478, 16.962], [0.351, 7.493, 22.614], [2.494, 7.122, 14.875], [9.431, 5.783, 17.189], [5.621, 5.793, 18.595], [5.003, 8.066, 16.499], [0.479, 2.261, 18.551], [0.395, 5.737, 20.658], [1.72, 2.264, 16.627], [1.645, 5.741, 22.246], [6.9, 5.743, 22.247], [1.68, 0.598, 18.676], [4.347, 0.507, 19.007], [7.566, 4.39, 15.498], [9.482, 0.494, 21.141], [3.116, 9.245, 20.861], [2.792, 0.494, 22.676], [3.117, 5.744, 20.86], [0.392, 2.241, 20.659], [8.048, 0.492, 22.669], [4.233, 0.494, 21.152], [9.688, 0.57, 19.045], [8.591, 7.655, 17.293], [0.784, 9.195, 18.541], [5.633, 9.264, 18.36], [4.233, 3.995, 21.15], [9.821, 7.545, 19.017], [3.082, 4.072, 17.278], [4.499, 7.564, 19.011], [0.394, 9.238, 20.659], [8.365, 2.242, 20.853], [1.646, 2.242, 22.246], [2.791, 7.493, 22.675], [0.518, 5.732, 18.511], [5.308, 2.588, 13.598], [6.353, 8.684, 15.394], [8.45, 3.949, 17.145], [8.088, 5.796, 14.456], [1.372, 5.595, 14.362], [4.298, 5.636, 17.069], [1.66, 5.548, 16.768], [9.939, 5.669, 14.367], [4.423, 3.967, 19.031], [4.956, 10.493, 16.762], [2.671, 3.975, 15.03]]}, "structure_after_r2SCAN": {"cell_angstrom": [10.5, 10.5, 28.0], "elements": "O O Si O O O O O O O Si O O O Si Si O O Si Si O O Si Si O O Si O Si Si O Si Si Si Si Si O Si Si O Si O Si O O O O O Si O O O O O O Si O O O O O O O Si O O Si O O O O O O Hf Hf Hf O O O Hf O O O O O Hf O O O Hf Hf Hf O O O Hf O O O O O Hf O O O O O O O Hf O O O O Hf O Hf O O Hf Hf O O O Hf O O O O O Hf O Hf Hf Hf Hf O Hf O O O Hf O Hf O Ga Sn Ga Sn O O O O O O", "tags": "10100010110100101111011010000011100011111111101011110000100000100001011122112221211122111112122221211212212122121111121221112222222111121112222111111111111", "positions_angstrom": [[8.484, 8.796, 10.161], [10.096, 2.97, 6.248], [1.097, 9.809, 11.424], [10.276, 7.886, 8.371], [8.275, 9.634, 7.727], [0.673, 5.413, 7.489], [8.179, 4.428, 10.664], [6.567, 9.819, 5.582], [1.078, 6.276, 9.93], [0.796, 0.763, 12.113], [7.968, 6.648, 6.596], [6.293, 6.098, 13.253], [10.433, 0.871, 7.792], [6.603, 4.826, 8.589], [6.377, 7.158, 12.075], [10.237, 1.318, 6.237], [2.867, 1.605, 14.927], [8.921, 2.044, 12.832], [7.922, 1.336, 11.743], [2.113, 5.554, 10.959], [8.426, 7.992, 5.741], [3.798, 2.178, 11.319], [5.194, 2.758, 11.946], [3.906, 7.888, 8.147], [3.33, 6.606, 11.209], [9.047, 0.356, 5.613], [1.273, 0.52, 8.623], [5.052, 3.951, 6.767], [8.095, 9.594, 6.114], [8.754, 8.41, 8.679], [5.61, 4.035, 11.028], [3.752, 8.161, 11.168], [3.158, 2.699, 9.914], [2.573, 0.771, 6.083], [4.541, 2.48, 7.218], [5.128, 10.182, 6.248], [2.558, 9.151, 11.733], [0.001, 2.15, 12.439], [8.788, 8.912, 11.717], [7.864, 7.811, 12.431], [6.695, 4.925, 10.21], [5.144, 8.253, 12.036], [1.782, 2.81, 14.908], [2.683, 4.231, 10.185], [1.441, 5.296, 12.397], [2.347, 10.496, 7.519], [6.37, 1.654, 11.806], [4.578, 6.407, 7.998], [9.219, 3.29, 10.158], [0.012, 3.165, 11.162], [6.461, 6.472, 10.613], [8.493, 1.82, 10.284], [7.896, 7.128, 8.166], [5.435, 1.147, 6.93], [3.135, 2.264, 6.422], [9.962, 4.317, 7.21], [8.15, 10.307, 12.129], [4.354, 2.448, 8.824], [2.32, 7.533, 7.908], [6.473, 6.124, 6.239], [8.878, 5.3, 6.486], [1.109, 0.936, 5.402], [4.063, 8.546, 9.622], [0.96, 6.769, 8.383], [9.624, 3.639, 8.657], [4.681, 8.892, 7.133], [5.628, 5.337, 7.39], [1.892, 1.828, 9.383], [3.78, 10.468, 5.324], [-0.107, 8.832, 11.97], [0.662, 2.735, 13.792], [0.959, 9.968, 9.81], [5.078, 6.231, 20.508], [6.333, 2.729, 22.089], [5.044, 1.771, 15.106], [5.258, 2.674, 18.362], [7.801, 6.233, 20.694], [5.079, 2.73, 20.507], [5.041, 0.98, 22.464], [2.59, 7.815, 16.56], [5.039, 7.986, 22.463], [6.329, 4.533, 18.2], [9.058, 2.658, 16.909], [7.281, 7.799, 15.274], [-0.214, 4.482, 22.456], [8.918, 7.981, 20.982], [1.163, 4.396, 18.592], [6.789, 9.778, 16.866], [1.238, 7.844, 18.308], [2.635, 1.049, 17.104], [7.89, 0.949, 17.334], [6.335, 9.728, 22.089], [5.816, 10.645, 14.37], [2.554, 2.732, 20.703], [5.082, 9.726, 20.506], [8.916, 4.481, 20.981], [-0.213, 0.981, 22.456], [6.438, 0.966, 18.729], [7.803, 9.73, 20.695], [6.469, 2.309, 16.569], [1.827, 9.752, 16.852], [3.665, 7.984, 20.994], [9.328, 9.806, 16.957], [7.483, 7.979, 22.512], [2.228, 4.481, 22.516], [6.5, 7.716, 18.288], [5.04, 4.484, 22.464], [9.132, 4.416, 18.813], [7.48, 4.481, 22.508], [1.078, 9.73, 22.089], [3.904, 2.926, 16.854], [-0.214, 7.981, 22.456], [2.084, 7.535, 14.694], [8.925, 6.248, 17.032], [5.102, 6.281, 18.448], [4.516, 8.498, 16.333], [-0.023, 2.702, 18.405], [-0.171, 6.225, 20.5], [1.267, 2.671, 16.519], [1.079, 6.229, 22.088], [6.335, 6.231, 22.089], [1.162, 1.042, 18.562], [3.827, 0.998, 18.877], [7.257, 4.72, 15.31], [8.916, 0.982, 20.983], [2.551, 9.734, 20.703], [2.227, 0.982, 22.518], [2.552, 6.233, 20.702], [-0.174, 2.729, 20.501], [7.482, 0.98, 22.511], [3.667, 0.982, 20.994], [9.162, 1.029, 18.896], [8.087, 8.12, 17.139], [0.263, 9.65, 18.39], [5.158, 9.71, 18.22], [3.668, 4.484, 20.992], [9.293, 8.022, 18.861], [2.597, 4.526, 17.169], [3.962, 8.046, 18.849], [-0.172, 9.726, 20.501], [7.799, 2.73, 20.695], [1.08, 2.731, 22.088], [2.226, 7.981, 22.516], [0.006, 6.198, 18.344], [5.01, 2.969, 13.532], [5.876, 9.069, 15.231], [7.966, 4.381, 17.033], [7.782, 6.164, 14.333], [1.036, 5.946, 14.215], [3.786, 6.103, 16.936], [1.176, 5.996, 16.606], [9.621, 6.103, 14.169], [3.894, 4.457, 18.889], [4.481, 10.917, 16.674], [2.282, 4.361, 14.961]]}, "run_times": ["melt and quench of 2 cells with the learned potential PET-MAD, 64 runs (155 atoms): 1,915 to 4,981 s each on 4 vCPUs (AMD EPYC, Intel Xeon).", "r²SCAN relaxation, 128 runs (155 atoms): 108 to 999 s each on 16 vCPUs (AMD EPYC, Intel Xeon).", "HSE06 single point, 4 runs (155 atoms): 549 to 798 s each on 16 vCPUs (AMD EPYC, Intel Xeon)."]}